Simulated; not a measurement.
{"formula": "ZrMnAl2", "space_group": "Cmcm", "property": "magnetic ground state among collinear orders", "method": {"name": "r²SCAN", "program": "dft", "known_error": "On metals of V to Ni other than oxides and halides in our tests, it told rightly whether a magnet has a net moment or is an antiferromagnet in 82 of 96, made strong magnets' net moments 14% too large on average, and gave moments to 13 of 22 that have no magnetic order. Its competing phases and elements may have used any of our builds. Put on one zero, their energies agreed within 0.13 meV per atom in nine of ten, but about one magnetic run in fifty ended in another state."}, "notes": ["The moments are spins alone, and a site's is that within a sphere whose radius is about 0.4 of its atom's shortest bond.", "Moments that are too large can reverse the polarisation's sign, as they do in iron.", "In our tests r²SCAN made most magnetic metals' net moments too large, a few by over half. A weak moment can be several times too large, and even a large one may not be real."], "caution": "Some of these results are doubtful; see the notes after them.", "values": {"magnetic_order": "ferromagnetic", "kind_of_order_is_decided_in_this_method": true, "net_moment_μB_per_formula_unit": 2.85, "magnetisation_T": 0.49, "site_moments_μB": {"Zr": -0.25, "Mn": 3.26}, "spin_polarisation_at_fermi_level_percent": -9, "list_of_orders": [{"order": "parallel spins", "energy_meV_per_magnetic_atom": 0}, {"order": "spins opposed in none of the Mn–Mn pairs at 3.98 Å, all at 5.27 Å and all at 6.64 Å", "energy_meV_per_magnetic_atom": 72}, {"order": "spins opposed in 1/4 of the Mn–Mn pairs at 3.98 Å, 1/4 at 5.27 Å and 1/4 at 6.64 Å", "energy_meV_per_magnetic_atom": 108}, {"order": "spins opposed in half of the Mn–Mn pairs at 3.98 Å, half at 5.27 Å and half at 6.64 Å", "energy_meV_per_magnetic_atom": 161}, {"order": "spins opposed in all of the Mn–Mn pairs at 3.98 Å, all at 5.27 Å and all at 6.64 Å", "energy_meV_per_magnetic_atom": 362}]}, "structure": {"cell": {"a": 4.182, "b": 9.891, "c": 6.565}, "sites": [["Zr", "4c", 0, 0.0752, 0.25], ["Mn", "4c", 0, 0.7915, 0.25], ["Al", "8f", 0, 0.3691, 0.0528]], "relaxed_in": "r²SCAN", "starting_structure": "a calculated one from the Alexandria database"}, "ground_state": {"method": "r²SCAN", "program": "dft", "energy_above_hull_meV_per_atom": 70}, "notes_on_the_results": {"notes": ["By their coarse meshes of k-points, the list's energies can be several meV off.", "The polarisation is averaged over about 0.1 eV, and is negative since it favours the minority spin.", "The opposed moments on Zr are too small to count in the order's name, and over 0.5 μB they would make it ferrimagnetic.", "This is the lowest state found from 11 collinear starts. The list's distances and energies, per Mn, are from rougher runs with fewer k-points, on the structure relaxed from parallel spins. With the two compared states relaxed and with the full k-points, the best other state lies 63 meV per Mn higher. The list leaves out further states, from +213 up."]}}